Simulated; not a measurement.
{"formula": "FeGe(OH)6", "space_group": "P-1", "property": "relaxed structure and ground state", "method": {"name": "PBE0", "program": "dft", "in_general": "The crystal is relaxed with density functional theory in a plane-wave PAW code, using PBE0, a hybrid functional with a quarter of exact exchange, with spin. DFT starts from a learned potential's guess (PET-MAD or PET-OMat) where that lies near the starting structure, and from the starting structure too where the guess goes far. A few collinear magnetic orders are tried wherever a moment survives, and the relaxation keeps the starting symmetry unless such an order lowers it. All this is at 0 K, for perfectly ordered crystals, without zero-point energy, spin–orbit coupling, a Hubbard U or long-range dispersion forces. Here r²SCAN relaxes each crystal first and searches its magnetic orders. PBE0 then relaxes it again on a coarser k-mesh, and its energy is corrected to the usual mesh by the change that r²SCAN shows between the two. In HSE06, where we tested it, that leaves an error of about 2 meV per atom in an insulator, and up to 20 in a metal. Where both functionals give a crystal no moments and a gap of over 0.15 eV, and r²SCAN shows that the coarser mesh displaces its structure, that is corrected in the same way.", "caveats": ["The real crystal is in P4₂/n, with its H disordered. This is an ordered model of it."]}, "structure": {"cell": {"a": 7.464, "b": 7.545, "c": 7.563, "alpha": 90.19, "beta": 90.3, "gamma": 90.12}, "sites": [["Fe", "1a", 0, 0, 0], ["Fe", "1e", 0.5, 0.5, 0], ["Fe", "1f", 0.5, 0, 0.5], ["Fe", "1g", 0, 0.5, 0.5], ["Ge", "1b", 0, 0, 0.5], ["Ge", "1c", 0, 0.5, 0], ["Ge", "1d", 0.5, 0, 0], ["Ge", "1h", 0.5, 0.5, 0.5], ["O", "2i", 0.057, 0.4272, 0.7689], ["O", "2i", 0.0715, 0.0713, 0.7302], ["O", "2i", 0.0816, 0.7328, 0.9399], ["O", "2i", 0.0848, 0.7676, 0.5501], ["O", "2i", 0.2318, 0.0642, 0.4202], ["O", "2i", 0.2345, 0.4365, 0.0753], ["O", "2i", 0.2661, 0.0804, 0.059], ["O", "2i", 0.2682, 0.423, 0.4309], ["O", "2i", 0.415, 0.5526, 0.7314], ["O", "2i", 0.4195, 0.9438, 0.7665], ["O", "2i", 0.4305, 0.77, 0.0699], ["O", "2i", 0.438, 0.732, 0.4309], ["H", "2i", 0.0633, 0.297, 0.7606], ["H", "2i", 0.0923, 0.7372, 0.8117], ["H", "2i", 0.1969, 0.0349, 0.7407], ["H", "2i", 0.2084, 0.7624, 0.5087], ["H", "2i", 0.2375, 0.0582, 0.2909], ["H", "2i", 0.239, 0.441, 0.2052], ["H", "2i", 0.2615, 0.2108, 0.0564], ["H", "2i", 0.2633, 0.2936, 0.4382], ["H", "2i", 0.2918, 0.5102, 0.7348], ["H", "2i", 0.3034, 0.7596, 0.0375], ["H", "2i", 0.4077, 0.8153, 0.7615], ["H", "2i", 0.4356, 0.7365, 0.3018]], "relaxed_in": "PBE0", "starting_structure": "one from the Crystallography Open Database (Ross et al., American Mineralogist, 1988), to which we added H by geometry", "before_relaxation": {"space_group": "P1", "cell": {"a": 7.488, "b": 7.594, "c": 7.594, "alpha": 90, "beta": 90, "gamma": 90}, "sites": [["Fe", "1a", 0, 0, 0], ["Fe", "1a", 0, 0.5, 0.5], ["Fe", "1a", 0.5, 0, 0.5], ["Fe", "1a", 0.5, 0.5, 0], ["Ge", "1a", 0, 0, 0.5], ["Ge", "1a", 0, 0.5, 0], ["Ge", "1a", 0.5, 0, 0], ["Ge", "1a", 0.5, 0.5, 0.5], ["O", "1a", 0.065, 0.073, 0.268], ["O", "1a", 0.065, 0.427, 0.232], ["O", "1a", 0.083, 0.733, 0.057], ["O", "1a", 0.083, 0.767, 0.443], ["O", "1a", 0.233, 0.063, 0.579], ["O", "1a", 0.233, 0.437, 0.921], ["O", "1a", 0.267, 0.079, 0.937], ["O", "1a", 0.267, 0.421, 0.563], ["O", "1a", 0.417, 0.557, 0.267], ["O", "1a", 0.417, 0.943, 0.233], ["O", "1a", 0.435, 0.732, 0.573], ["O", "1a", 0.435, 0.768, 0.927], ["O", "1a", 0.565, 0.232, 0.073], ["O", "1a", 0.565, 0.268, 0.427], ["O", "1a", 0.583, 0.057, 0.767], ["O", "1a", 0.583, 0.443, 0.733], ["O", "1a", 0.733, 0.579, 0.437], ["O", "1a", 0.733, 0.921, 0.063], ["O", "1a", 0.767, 0.563, 0.079], ["O", "1a", 0.767, 0.937, 0.421], ["O", "1a", 0.917, 0.233, 0.557], ["O", "1a", 0.917, 0.267, 0.943], ["O", "1a", 0.935, 0.573, 0.768], ["O", "1a", 0.935, 0.927, 0.732], ["H", "1a", 0.0227, 0.1965, 0.2717], ["H", "1a", 0.098, 0.7688, 0.3135], ["H", "1a", 0.1963, 0.4359, 0.2196], ["H", "1a", 0.2124, 0.7271, 0.0308], ["H", "1a", 0.216, 0.0491, 0.7075], ["H", "1a", 0.2178, 0.462, 0.7939], ["H", "1a", 0.2824, 0.2997, 0.5176], ["H", "1a", 0.2879, 0.2068, 0.9522], ["H", "1a", 0.2896, 0.9767, 0.2244], ["H", "1a", 0.303, 0.7289, 0.5668], ["H", "1a", 0.4159, 0.6869, 0.2785], ["H", "1a", 0.4747, 0.7769, 0.803], ["H", "1a", 0.5237, 0.2194, 0.1962], ["H", "1a", 0.5886, 0.3134, 0.7201], ["H", "1a", 0.6963, 0.2832, 0.4233], ["H", "1a", 0.7091, 0.021, 0.7825], ["H", "1a", 0.7216, 0.7069, 0.4594], ["H", "1a", 0.726, 0.7974, 0.0222], ["H", "1a", 0.7762, 0.9521, 0.2918], ["H", "1a", 0.7836, 0.5463, 0.2072], ["H", "1a", 0.7914, 0.2798, 0.9815], ["H", "1a", 0.8034, 0.5682, 0.7798], ["H", "1a", 0.9015, 0.2142, 0.6851], ["H", "1a", 0.9726, 0.8023, 0.7243]]}}, "values": {"volume_Å3_per_atom": 7.61, "density_g_per_cm3": 3.59, "formation_energy_eV_per_atom": -1.291, "band_gap_eV": 4.14, "least_direct_gap_eV": 4.25, "magnetic_order": "ferrimagnetic", "net_spin_moment_μB_per_formula_unit": 2.0, "largest_atomic_spin_moment_μB": 3.53}, "notes_on_the_results": {"notes": ["Relaxed FeGe(OH)₆: space group P-1, 56 atoms in the primitive cell, 7.61 Å³ per atom, 3.59 g/cm³", "The crystal began in space group P1 with 56 atoms in the primitive cell, and ended within 0.03 Å of this higher symmetry.", "Neighbours: Fe1, Fe2, Fe3 and Fe4 have 6 O at 2.12 to 2.18 Å [FeO₆ octahedron, angles 84 to 96°]. Ge1, Ge2, Ge3 and Ge4 have 6 O at 1.88 to 1.91 Å [GeO₆ octahedron]. O1, O2, O3, O4, O5, O6, O7, O8, O9, O10, O11 and O12 have 1 H at 0.97 to 0.99 Å, 1 Ge at 1.88 to 1.91 Å and 1 Fe at 2.12 to 2.18 Å (Ge–O–Fe 134 to 139°). H1, H6 and H7 have 1 O at 0.98 to 0.99 Å, and face 1 O at 1.72 to 1.73 Å (O–H···O 172 to 176°). H2, H3, H4, H5, H8, H9, H10, H11 and H12 have 1 O at 0.97 to 0.98 Å, and face 1 O at 1.75 to 1.99 Å (O–H···O 170 to 175°). The shortest Fe–Ge distance is 3.73 Å.", "DFT ends in this structure both from the starting structure and from a learned potential's guess. Those two relaxations were in r²SCAN, from whose result PBE0 went on.", "Formation energy: −1.291 eV per atom, from ferromagnetic bcc Fe (space group Im-3m), Ge (space group Fd-3m), O₂ molecules and H₂ molecules.", "Magnetism: undecided, since a doubled cell would be over our limit of 80 atoms, and so no order that alternates from cell to cell was tried. The results here are for the lowest order that was found without doubling the cell, which is ferrimagnetic, with a net moment of 2.00 μB per formula unit (μ₀M = 0.219 T). There too, the lowest states are too close to rank with confidence. That doubt is from r²SCAN's search. Spins are opposed in all of the Fe1–Fe3 pairs at 5.30 Å and in none of the Fe2–Fe4 pairs at 5.30 Å. The moments within atomic spheres, whose radii are about 0.4 of each atom's shortest bond and so grow with it, are Fe4 3.53, Fe1 −3.50, Fe2 3.51, Fe3 3.52 μB. r²SCAN searched the magnetic orders from nine collinear starts, and its best with opposed spins was then relaxed in PBE0, as were parallel spins. In PBE0 it lies 0.6 meV per Fe below them, which is too little to rank them. The order that can't be ranked against this one has a net moment. In r²SCAN itself, the best order with opposed spins lies 0.6 meV per Fe below parallel spins.", "r²SCAN had relaxed the crystal to 7.53 Å³ per atom.", "The first relaxation, in r²SCAN, raised the symmetry, so PBE0 was also started from the starting structure. That start ended within 4 meV per atom of the first, which is too near to rank them on these k-meshes. The first one's result is given.", "Band gap (PBE0): 4.14 eV, from the top of the valence bands at Γ in the minority spin to the bottom of the conduction bands at Γ in the other. The least direct gap within one spin is 4.25 eV, at Γ. On this structure r²SCAN's gap is 1.13 eV, and its least direct gap within one spin is 1.20 eV."]}, "run_times": {"this_calculation": ["The learned potential PET-OMat, first guess at the structure, which DFT may not use (56 atoms): 25 s on 4 vCPUs (AMD EPYC).", "r²SCAN single point, 33 runs (56 atoms): from 8 s (36 k-points, light settings) to 6.9 min (96 k-points, spin-polarised) on 16 vCPUs, summing to 47 min.", "r²SCAN relaxation, 4 runs (56 atoms, spin-polarised): from 2.4 min (3×3×3 k-mesh, 6 steps) to 5.6 min (48 k-points, 8 steps) on 16 vCPUs, summing to 13 min.", "PBE0 single point, 5 runs (56 atoms, 16 k-points, spin-polarised): 3.4 to 5.6 min each on 16 vCPUs, summing to 20 min.", "PBEsol+U single point, 8 runs (56 atoms, 8 k-points, spin-polarised): 23 to 49 s each on 4 vCPUs, summing to 4.8 min.", "PBEsol+U search for the lowest filling of the orbitals, 4 runs (56 atoms, 8 k-points, spin-polarised, light settings): 3.5 to 6.1 min each on 4 vCPUs, summing to 18 min.", "PBE0 single point, 4 runs (56 atoms, 16 k-points, spin-polarised): 33 min to 1.8 h each on 16 vCPUs, summing to 4.9 h.", "PBE0 relaxation, 4 runs (56 atoms, 16 k-points, spin-polarised): from 8.0 min (6 steps) to 20 min (8 steps) on 16 vCPUs, summing to 55 min.", "r²SCAN single point with band energies, 2 runs (56 atoms, 96 k-points, spin-polarised): 4.9 min (bands at 69 k-points) and 6.6 min (bands at 22 k-points) on 16 vCPUs (Intel Xeon).", "Together these used 120 vCPU-hours."]}}